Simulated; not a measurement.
{"material": "amorphous Si₆₁Al₁₅Mg₁₃Ca₁₁ oxynitride with 45% N", "nominal_atomic_percent": {"Al": 6.31, "Ca": 4.63, "Mg": 5.47, "N": 26.06, "O": 31.85, "Si": 25.68}, "how_its_cells_were_made": "The learned potential PET-MAD-S 1.6 cooled 6 melts of about 101 atoms (starting temperature 3400 to 4200 K) at 74 to 92 K/ps, with its pressure corrected to DFT's, to 45% of their starting temperature, and then to 300 K in a few ps. VASP, in r²SCAN+rVV10 without spin, then relaxed each glass's atoms and volume at 0 K. Springs kept the hot anions from pairing. So fast a quench leaves more disorder than a real glass has, and the composition may really crystallise or unmix.", "cells": 6, "density": {"method": "The volume that VASP's r²SCAN+rVV10 gave after the learned potential's quench.", "known_error": "It was 4% from the measured density (root mean square) in 45 oxide glasses and dense films.", "g_per_cm3": 2.87}, "thermal_conductivity": {"method": "Calculated by the harmonic theory of Allen and Feldman, in r²SCAN+rVV10 without spin, by our plane-wave PAW DFT code. That relaxed each cell's atoms again at its volume, to 0.003 eV/Å, and found its force constants by perturbation theory, at 500 eV and Γ. They were interpolated to 4×4×4 wavevectors, with the long-ranged forces of the Born charges. A mode's diffusivity sums its couplings to the others by the heat flux, and we gave that sum's delta function a Gaussian's standard deviation of 1.5 meV, which is four spacings of the lower half of the modes. The modes have Bose–Einstein statistics, and the structure is frozen at every temperature. Anharmonicity, the long free paths of sound waves, any electrons' heat and a film's interfaces are left out.", "known_error": "It usually reads low, and it failed its check on films. For about 55 bulk oxide glasses at room temperature, it gave a median 0.8 of the measured value, and 0.65 to 1.1 for eight in ten. About a quarter of those were measured as diffusivities, which we multiplied by our own heat capacities. For 19 oxide and nitride films the median was 0.8 too, but that range was 0.5 to 1.6, and it predicted the changes between one laboratory's films no better than assuming none. In–Zn and In–Ga–Zn oxides read 0.45 to 0.75, and no oxide of Hf or Zr could be checked. Other temperatures are nearly unchecked, and the cold values can be much lower still, as Si₃N₄'s was at 100 K.", "numerical_tests": "In tests on three to fourteen oxide cells each, other k-points, a higher cutoff or HSE06 moved the value at 300 K by under 2%. Twice the atoms moved Al₂O₃'s by 2%, and SiO₂'s by −1 ± 8%. VASP's force constants, with our own sum, agreed within 3% in two cells.", "cautions": ["Some of these results are doubtful; see the notes after them."], "at_300_k_w_per_m_k": 1.08, "its_standard_error_over_the_cells": 0.02, "by_cell_at_300_k_w_per_m_k": {"1": 1.06, "2": 1.08, "3": 1.05, "4": 1.08, "5": 1.07, "6": 1.17}, "thermal_diffusivity_at_300_k_mm2_per_s": 0.513, "by_temperature_w_per_m_k": {"100 K": 0.466, "150 K": 0.702, "200 K": 0.871, "250 K": 0.994, "300 K": 1.08, "400 K": 1.2, "500 K": 1.28, "600 K": 1.32}, "notes_on_the_results": {"cautions": ["In cell 5, some interpolated modes away from Γ are imaginary, and are left out.", "In cell 5, halving or doubling the Gaussian changes the value at 100 K by 10%."]}}, "minimum_thermal_conductivity": {"method": "Cahill and Pohl's formula, for comparison, with the speeds of sound from Voigt's averages of VASP's r²SCAN+rVV10 elastic constants. For those a learned potential proposed how the ions follow a strain.", "known_error": "For about 75 oxides and nitrides, the value at 300 K was a median 1.0 times the measured one, and 0.7 to 1.6 for eight in ten. Such cells' Young's moduli average about a fifth under the measured ones, so the speeds are probably a tenth low.", "longitudinal_and_transverse_speeds_km_per_s": [7.65, 4.37], "at_300_k_w_per_m_k": 1.3, "at_high_temperature_w_per_m_k": 1.7}, "thermodynamics": {"method": "Our harmonic sums over the same r²SCAN+rVV10 modes of our DFT code, at constant volume.", "known_error": "They weren't checked against measurements. They leave out anharmonicity, expansion, the glass transition and the configurational entropy.", "heat_capacity_j_per_g_k": {"100 K": 0.234, "150 K": 0.393, "200 K": 0.53, "250 K": 0.644, "300 K": 0.738, "400 K": 0.875, "500 K": 0.964, "600 K": 1.02}, "vibrational_entropy_at_300_k_j_per_k_and_mole_of_atoms": 13.4, "zero_point_energy_mev_per_atom": 97.7}, "vibrations": {"method": "Our sums over the same harmonic r²SCAN+rVV10 modes and Allen–Feldman diffusivities of our DFT code, with the cells pooled. A participation ratio is 1 where all atoms share a mode's energy equally.", "known_error": "They weren't checked against measurements. In four cells of various glasses, VASP's wavenumbers agreed within about 5 cm⁻¹ (root mean square). So small a cell describes the lowest band poorly, and overstates a localised mode's participation ratio.", "columns": ["per cent of the modes", "their mean diffusivity in mm²/s", "per cent of the conductivity at 300 K", "their mean participation ratio at Γ", "per cent of the infrared intensity at Γ, by the Born charges of every cell"], "by_wavenumber_per_cm": {"0 to 100": [3.2, 1.08, 10.8, 0.22, 0.4], "100 to 200": [11.9, 0.69, 24.7, 0.35, 2.1], "200 to 300": [13.7, 0.608, 23.5, 0.45, 3.4], "300 to 400": [13.6, 0.529, 18.1, 0.48, 5.0], "400 to 500": [11.9, 0.408, 10.6, 0.44, 8.3], "500 to 600": [8.5, 0.325, 5.1, 0.39, 7.1], "600 to 700": [7.4, 0.249, 2.8, 0.31, 7.6], "700 to 800": [6.5, 0.173, 1.3, 0.24, 11.1], "800 to 900": [7.4, 0.165, 1.1, 0.18, 20.7], "900 to 1000": [7.2, 0.216, 1.1, 0.18, 16.7], "1000 to 1100": [5.2, 0.217, 0.6, 0.13, 10.9], "1100 to 1200": [2.8, 0.196, 0.2, 0.08, 5.6], "1200 to 1300": [0.6, 0.046, 0.0, 0.02, 1.2]}}, "dielectric_response": {"method": "Perturbation theory in r²SCAN+rVV10 by our DFT code, on a shifted 2×2×2 mesh, with the ions' part from the harmonic modes at Γ. One soft mode can dominate that part in a cell, so these are medians over every cell.", "known_error": "These weren't themselves checked against measurements. In 356 oxide cells both constants were a median 2% above those of a method in VASP, whose static constant erred by about 25% against measured oxides. That one was 1.6 to 1.8 times too high for five of nine films with much La or Zr, and only 0.4 to 0.6 of the four highest measured constants, those of Nb₂O₅, SrTa₂O₆, LaLuO₃ and a bismuth borate.", "electronic_dielectric_constant": 3.18, "static_dielectric_constant": 8.69, "mean_born_charges_e": {"Al": 2.71, "Ca": 2.44, "Mg": 2.07, "N": -2.24, "O": -1.9, "Si": 3.09}}, "run_times": ["r²SCAN+rVV10 relaxation, perturbation theory with a field and Allen–Feldman sums in our DFT code, 6 runs (100 to 102 atoms): 376 to 415 s each on 16 vCPUs (AMD EPYC)."]}